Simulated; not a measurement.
{"formula": "ZrO2", "space_group": "Pca2_1", "property": "a dopant's or impurity's charge states, levels and formation energy", "of": {"defect": "interstitial Zn"}, "series": ["Guests between the atoms in ZrO2 (Pca2_1)", "Zn between the atoms in different crystals"], "results": {"r²SCAN": {"method": {"name": "r²SCAN supercell at one k-point, searched from several starting structures in PBEsol, with more supplied afterwards, corrected for its size, and set against HSE06's band edges, with the energies of the states that are stable or nearly so from a larger supercell of 192 atoms", "program": "VASP 6.6.1 for the supercells and the alignment of the band edges, and our DFT code for the host's permittivities, gap in HSE06 and competing phases, with our own scripts for the search, the relaxations and the size correction", "known_error": "As it's run here, against 10 measured levels of interstitials (all in Si or Ge), this method was 0.08 eV off on average, or 7% of the gap (18% at worst), where guessing mid-gap is 27% off. Any that it didn't find in the gap (2) count as at its edge. That passed our mark. The tests of the method as it's run here weren't blind: the calculation, and our rules for which values count, were refined after results on those cases had been seen, though nothing was fitted to them. Formation energies were checked only for 8 interstitial 3d metals in Si, and were 0.43 eV (16%) from measured ones on average, and mostly too low.", "formation_energies": "They are VASP's, all lowered by 0.14 eV, which is our DFT code's difference from it on single points at a charge of +2, each with its own elements. That is because VASP's PAW files here are lighter."}, "values": {"host_band_gap_in_HSE06_eV": 5.5, "stable_charges": [2, 0], "further_charges_may_be_stable": true, "transition_levels": [{"charges": "+2/0", "above_valence_band_eV": 4.12, "below_conduction_band_eV": 1.38}], "formation_energy_with_fermi_level_at_valence_band_top_eV": {"+2": -2.96, "+1": 1.39, "0": 5.27}, "formation_energy_with_fermi_level_in_mid_gap_eV": 2.53, "growth_for_these_energies": {"favours_the_defect": "most", "chemical_potentials_from_elements_at_0_K_eV": {"Zn": 0.0}, "in_equilibrium_with": ["elemental Zn"]}, "capture_of_a_carrier": {"charge_before": 0, "captures": "hole", "zero_phonon_line_eV": 3.88, "relaxation_energy_eV": 1.14, "mean_phonon_energy_meV": 60, "huang_rhys_factor": 19.2, "classical_barrier_to_nonradiative_capture_eV": 1.64, "emission_peak_if_radiative_eV": 2.74, "emission_width_at_300_K_eV": 0.68}}, "bader_charges": {"method": "Bader's partition of r²SCAN's density in our DFT code, on VASP's structures and spins, in units of e. They are usually much smaller than formal charges.", "by_the_cell's_charge": {"+2": {"guest": 1.22, "nearest_neighbours": [{"element": "O", "count": 5, "mean_charge": -1.34, "in_the_perfect_crystal": -1.35}]}, "0": {"guest": 0.49, "nearest_neighbours": [{"element": "O", "count": 5, "mean_charge": -1.35, "in_the_perfect_crystal": -1.35}]}, "−1": {"guest": 0.32, "nearest_neighbours": [{"element": "O", "count": 4, "mean_charge": -1.36, "in_the_perfect_crystal": -1.35}]}, "−2": {"guest": 0.03, "nearest_neighbours": [{"element": "O", "count": 3, "mean_charge": -1.36, "in_the_perfect_crystal": -1.35}]}, "−4": {"guest": -0.41, "nearest_neighbours": [{"element": "Zr", "count": 3, "mean_charge": 2.32, "in_the_perfect_crystal": 2.69}, {"element": "O", "count": 3, "mean_charge": -1.37, "in_the_perfect_crystal": -1.35}]}}}, "second_code": {"method": "Our DFT code repeated the stable states in r²SCAN as single points on VASP's structures and spins, with its own PAW files and its own energies of the elements. It then searched each for a lower electronic state, with the spin free and the atoms held. The structures, the band edges, any change in a larger supercell and any hydrogen-like estimate are taken from the first calculation, so those aren't checked.", "levels_above_valence_band": {"(+2/0)": {"VASP_eV": 4.12, "dft_eV": 4.15, "difference_as_percent_of_the_gap": 0.6}}, "formation_energy_from_the_elements_in_mid_gap": {"VASP_eV": 2.67, "dft_eV": 2.53, "difference_as_percent": -5.1}, "search_by_charge": {"+2": "It found no state more than 0.05 eV lower.", "0": "It found no state more than 0.05 eV lower.", "−1": "It found no state more than 0.05 eV lower.", "−2": "It found no state more than 0.05 eV lower.", "−4": "It found no state more than 0.05 eV lower."}}, "g0w0": {"method": "Our DFT code ran G₀W₀ from r²SCAN, without spin–orbit coupling, on the host's own cell, with a k-mesh of 3×3×3, and on the defect's closed shells, with the supercell's 96 sites and one k-point. A closed shell's quasiparticle gives the level with the atoms held, and our own code corrects that for the cell's size, taking its charge as a point. VASP's energy of the relaxation that follows is added where an electron leaves, and subtracted where one arrives. A level that takes several electrons at once is the mean of its steps. These levels weren't converged in the cell's size or checked against measurements, and a d or f level can depend strongly on the functional from which G₀W₀ starts.", "host's_gap_eV": 5.74, "levels": {"(+2/0)": {"r²SCAN's_level_as_percent_of_HSE06's_gap": 75, "G₀W₀'s_level_above_its_valence_band_eV": 4.27, "as_percent_of_its_gap": 74, "steps": [{"from_charge": 2, "to_charge": 1, "G₀W₀'s_level_with_the_atoms_held_eV": 5.36, "r²SCAN's_relaxation_energy_eV": 0.68, "change_in_a_larger_supercell_eV": -0.03}, {"from_charge": 0, "to_charge": 1, "G₀W₀'s_level_with_the_atoms_held_eV": 2.77, "r²SCAN's_relaxation_energy_eV": 1.14, "change_in_a_larger_supercell_eV": -0.02}]}}}}, "HSE06": {"method": {"name": "HSE06 supercell at one k-point, with the atoms relaxed from where r²SCAN left them after a search in PBEsol, and also from where the other hybrid did, and from the structures that were supplied afterwards, and corrected for its size, with r²SCAN's changes of energy in a larger supercell of 192 atoms", "program": "Our DFT code, after the semilocal runs in VASP 6.6.1, with our own scripts for the search, the relaxations and the size correction", "known_error": "As it's run here, against 9 measured levels of interstitials (all in Si or Ge), this method was 0.13 eV off on average, or 12% of the gap (28% at worst), where guessing mid-gap is 26% off. Any that it didn't find in the gap (2) count as at its edge. That missed our pass mark, since it lacked over a fifth of the levels. It gave no value for 1 more. The tests of the method as it's run here weren't blind: the calculation, and our rules for which values count, were refined after results on those cases had been seen, though nothing was fitted to them."}, "values": {"host_band_gap_eV": 5.53, "stable_charges": null, "transition_levels": [{"charges": "+2/0", "above_valence_band_eV": 4.3, "below_conduction_band_eV": 1.23}, {"charges": "0/-1", "above_valence_band_eV": null, "below_conduction_band_eV": null}, {"charges": "-1/-2", "above_valence_band_eV": null, "below_conduction_band_eV": null}, {"charges": "-2/-4", "above_valence_band_eV": null, "below_conduction_band_eV": null}]}}, "DD-RSH-CAM": {"method": {"name": "DD-RSH-CAM supercell at one k-point, with the atoms relaxed from where r²SCAN left them after a search in PBEsol, and also from where the other hybrid did, and from the structures that were supplied afterwards, and corrected for its size, with r²SCAN's changes of energy in a larger supercell of 192 atoms", "program": "Our DFT code, after the semilocal runs in VASP 6.6.1, with our own scripts for the search, the relaxations and the size correction", "known_error": "As it's run here, against 9 measured levels of interstitials (all in Si or Ge), this method was 0.23 eV off on average, or 20% of the gap (54% at worst), and mostly too high, where guessing mid-gap is 26% off. Any that it didn't find in the gap (2) count as at its edge. That missed our pass mark, since it lacked over a fifth of the levels. It gave no value for 1 more. The tests of the method as it's run here weren't blind: the calculation, and our rules for which values count, were refined after results on those cases had been seen, though nothing was fitted to them."}, "values": {"host_band_gap_eV": 6.48, "stable_charges": null, "transition_levels": [{"charges": "+2/0", "above_valence_band_eV": 5.11, "below_conduction_band_eV": 1.37}, {"charges": "0/-1", "above_valence_band_eV": null, "below_conduction_band_eV": null}, {"charges": "-1/-2", "above_valence_band_eV": null, "below_conduction_band_eV": null}, {"charges": "-2/-4", "above_valence_band_eV": null, "below_conduction_band_eV": null}]}}}, "agreement": "This defect has no settled list of stable charges in HSE06 or DD-RSH-CAM, so the functionals aren't compared on those, or on whether it has donor or acceptor levels. The one level that can be compared is (+2/0): r²SCAN, HSE06 and DD-RSH-CAM put it 75%, 78% and 79% of the way up their gaps, and differ by 4% of the gap. Levels that aren't settled in HSE06 and DD-RSH-CAM are left out of this comparison, and may differ more. These results aren't independent: they share the structures that were supplied, the hybrids otherwise start from r²SCAN's structures and spins, or from each other's, and try no other charge, and r²SCAN takes HSE06's band edges.", "formation_energy_from_the_elements_in_mid_gap": {"about": "The guest comes from its element at 0 K, and any atom that it replaces returns to its own, so no compound limits their chemical potentials. The Fermi level is in the middle of HSE06's gap, and each method has its own lowest charge there. The elements have r²SCAN's structures and magnetic orders in each method, but for weak moments and moves worth under 0.05 eV, and any change that r²SCAN found in a larger supercell is added in each. Unless it's noted otherwise, the r²SCAN and rev-vdW-DF2 values are VASP's, shifted by our DFT code's difference from it on single points in r²SCAN. The HSE06 value comes from the same code and supercells as its levels, with no dispersion forces. The rev-vdW-DF2 value comes from single points in VASP on r²SCAN's structures and spins, at each charge within 0.5 eV of the lowest in r²SCAN. HSE06's and rev-vdW-DF2's formation energies haven't been checked against measurements.", "r²SCAN": {"program": "VASP, shifted towards our DFT code", "charge": 2, "energy_eV": 2.53}, "HSE06": {"program": "our DFT code", "charge": 2, "energy_eV": 2.43, "by_charge_with_fermi_level_at_valence_band_top_eV": {"+2": -3.09, "0": 5.5}}, "rev-vdW-DF2": {"program": "VASP, shifted towards our DFT code", "charge": 2, "energy_eV": 2.8}, "agreement": {"on_the_sign": "they agree", "spread_eV": 0.37, "spread_as_percent_of_the_mean_size": 14}}, "explaining_quantities": {"about": "These are for the first supercell, and the charges that came out stable, except those whose energy is only an estimate. Each functional relaxes from the last one's structure, and stops once it's predicted to gain under 8 meV more (16 in r²SCAN, after its first step), so distances may be a few hundredths of an Å off its own minimum, or still the last one's. One k-point can split bonds that should be equal, by as much as 6% for a soft centre in a narrow gap, and so a splitting of that size doesn't show a real distortion. A guest's move off its site may be false too. Orbitals are Kohn–Sham ones at the supercell's one k-point, which misses the band edges, and count from that functional's own valence-band top with no correction for the cell's charge, so they aren't transition levels. The nearest atoms needn't all be bonded.", "host_band_edges_on_r²SCAN's_structure_with_the_mean_potentials_aligned": {"r²SCAN": {"valence_band_top_eV": 0.0, "conduction_band_bottom_eV": 4.39}, "HSE06": {"valence_band_top_eV": -0.73, "conduction_band_bottom_eV": 4.77}}, "host_static_permittivity_in_r²SCAN_principal_values": [21.9, 27.6, 28.1], "r²SCAN": {"moments_and_shares": "within VASP's atomic spheres", "by_charge": {"+2": {"no_atom_moved_in_this_functional": true, "nearest_atoms_Å": {"O": [1.87, 1.96, 2.05, 2.05, 2.05]}, "largest_move_of_a_host_atom_Å": 0.31, "the_cell's_moment_μB": 0, "highest_filled_orbital": {"eV": -0.12, "percent_on_the_guest": 2}, "lowest_empty_orbital": {"eV": 4.27, "percent_on_the_guest": 3}}, "0": {"nearest_atoms_Å": {"O": [1.97, 2.07, 2.12, 2.27, 2.31]}, "largest_move_of_a_host_atom_Å": 0.63, "the_cell's_moment_μB": 0, "highest_filled_orbital": {"eV": 2.52, "percent_on_the_guest": 25}, "lowest_empty_orbital": {"eV": 4.26, "percent_on_the_guest": 4}}, "-1": {"is_settled": false, "nearest_atoms_Å": {"O": [2.0, 2.03, 2.26, 2.31]}, "largest_move_of_a_host_atom_Å": 0.72, "the_cell's_moment_μB": 1, "moment_on_the_guest_μB": 0.08, "highest_filled_orbital": {"eV": 3.67, "percent_on_the_guest": 10}, "lowest_empty_orbital": {"eV": 4.24, "percent_on_the_guest": 7}}, "-2": {"is_settled": false, "nearest_atoms_Å": {"O": [2.0, 2.0, 2.29], "Zr": [2.48]}, "largest_move_of_a_host_atom_Å": 0.67, "the_cell's_moment_μB": 0, "highest_filled_orbital": {"eV": 3.54, "percent_on_the_guest": 15}, "lowest_empty_orbital": {"eV": 4.44, "percent_on_the_guest": 0}}, "-4": {"is_settled": false, "no_atom_moved_in_this_functional": true, "nearest_atoms_Å": {"O": [2.14, 2.21, 2.52], "Zr": [2.52, 2.54, 2.61]}, "largest_move_of_a_host_atom_Å": 2.83, "the_cell's_moment_μB": 0, "highest_filled_orbital": {"eV": 3.26, "percent_on_the_guest": 5}, "lowest_empty_orbital": {"eV": 4.31, "percent_on_the_guest": 6}}}}, "HSE06": {"moments_and_shares": "Hirshfeld's and Voronoi's, in our DFT code", "by_charge": {"+2": {"is_settled": false, "nearest_atoms_Å": {"O": [1.91, 2.0, 2.04, 2.08, 2.13, 2.16]}, "largest_move_of_a_host_atom_Å": 0.45, "the_cell's_moment_μB": 0, "highest_filled_orbital": {"eV": -0.09, "percent_on_the_guest": 3}, "lowest_empty_orbital": {"eV": 5.54, "percent_on_the_guest": 1}}, "0": {"is_settled": false, "nearest_atoms_Å": {"O": [1.96, 2.05, 2.11, 2.27, 2.3]}, "largest_move_of_a_host_atom_Å": 0.6, "the_cell's_moment_μB": 0, "highest_filled_orbital": {"eV": 3.04, "percent_on_the_guest": 25}, "lowest_empty_orbital": {"eV": 5.4, "percent_on_the_guest": 4}}, "-1": {"is_settled": false, "nearest_atoms_Å": {"O": [1.99, 2.03, 2.24, 2.32]}, "largest_move_of_a_host_atom_Å": 0.7, "the_cell's_moment_μB": 1, "moment_on_the_guest_μB": 0.1, "highest_filled_orbital": {"eV": 4.24, "percent_on_the_guest": 11}, "lowest_empty_orbital": {"eV": 5.39, "percent_on_the_guest": 7}}, "-2": {"is_settled": false, "nearest_atoms_Å": {"O": [1.99, 2.0, 2.28], "Zr": [2.49]}, "largest_move_of_a_host_atom_Å": 0.64, "the_cell's_moment_μB": 0, "highest_filled_orbital": {"eV": 4.11, "percent_on_the_guest": 18}, "lowest_empty_orbital": {"eV": 5.58, "percent_on_the_guest": 0}}, "-4": {"is_settled": false, "nearest_atoms_Å": {"O": [2.12, 2.21, 2.51], "Zr": [2.53, 2.54, 2.63]}, "largest_move_of_a_host_atom_Å": 2.83, "the_cell's_moment_μB": 0, "highest_filled_orbital": {"eV": 3.78, "percent_on_the_guest": 9}, "lowest_empty_orbital": {"eV": 5.4, "percent_on_the_guest": 8}}}}, "DD-RSH-CAM": {"moments_and_shares": "Hirshfeld's and Voronoi's, in our DFT code", "by_charge": {"+2": {"is_settled": false, "nearest_atoms_Å": {"O": [1.91, 2.01, 2.03, 2.07, 2.12, 2.12]}, "largest_move_of_a_host_atom_Å": 0.46, "the_cell's_moment_μB": 0, "highest_filled_orbital": {"eV": -0.11, "percent_on_the_guest": 1}, "lowest_empty_orbital": {"eV": 6.51, "percent_on_the_guest": 0}}, "0": {"is_settled": false, "nearest_atoms_Å": {"O": [1.96, 2.04, 2.1, 2.26, 2.26]}, "largest_move_of_a_host_atom_Å": 0.55, "the_cell's_moment_μB": 0, "highest_filled_orbital": {"eV": 3.5, "percent_on_the_guest": 25}, "lowest_empty_orbital": {"eV": 6.37, "percent_on_the_guest": 3}}, "-1": {"is_settled": false, "nearest_atoms_Å": {"O": [2.0, 2.03, 2.17, 2.33, 2.49]}, "largest_move_of_a_host_atom_Å": 0.67, "the_cell's_moment_μB": 1, "moment_on_the_guest_μB": 0.09, "highest_filled_orbital": {"eV": 4.59, "percent_on_the_guest": 10}, "lowest_empty_orbital": {"eV": 6.38, "percent_on_the_guest": 5}}, "-2": {"is_settled": false, "nearest_atoms_Å": {"O": [1.98, 2.0, 2.29], "Zr": [2.5]}, "largest_move_of_a_host_atom_Å": 0.6, "the_cell's_moment_μB": 0, "highest_filled_orbital": {"eV": 4.58, "percent_on_the_guest": 17}, "lowest_empty_orbital": {"eV": 6.53, "percent_on_the_guest": 0}}, "-4": {"is_settled": false, "nearest_atoms_Å": {"O": [2.1, 2.21, 2.5], "Zr": [2.53, 2.56]}, "largest_move_of_a_host_atom_Å": 2.83, "the_cell's_moment_μB": 0, "highest_filled_orbital": {"eV": 4.14, "percent_on_the_guest": 12}, "lowest_empty_orbital": {"eV": 6.31, "percent_on_the_guest": 8}}}}}, "structure": {"host": {"relaxed_in": "r²SCAN", "relaxed_by": "our DFT code", "cell": {"a": 5.286, "b": 5.072, "c": 5.097}, "sites": [["Zr", "4a", 0.0306, 0.2335, 0], ["O", "4a", 0.1342, 0.4323, 0.3583], ["O", "4a", 0.2294, 0.9637, 0.7512]], "starting_structure": "a calculated one from the Materials Project"}, "defect_in_r²SCAN": {"supercell_vectors_Å": [[10.572, 0.0, 0.0], [5.286, -10.144, 0.0], [5.286, 0.0, -10.195]], "the_16_nearest_atoms_from_the_guest_by_charge_Å": {"+2": [["O", -1.37, 0.8, -0.99], ["O", 0.94, -1.34, 1.08], ["O", 0.63, -1.32, -1.44], ["O", 1.35, 1.32, -0.81], ["O", 0.07, 1.31, 1.58], ["Zr", 2.53, -0.39, -0.19], ["O", -1.7, -1.65, 1.11], ["Zr", -0.45, 2.6, -0.21], ["Zr", -0.8, -0.33, 2.57], ["Zr", -0.43, -2.82, -0.16], ["Zr", -0.78, -0.38, -2.83], ["O", -1.99, -1.68, -1.44], ["O", -2.53, 0.66, 1.68], ["Zr", -3.1, -0.34, -0.16], ["O", 2.84, 0.66, 1.63], ["O", 0.15, 1.32, -3.45]], "0": [["O", 1.14, 1.04, -1.22], ["O", -0.95, -1.26, -1.34], ["O", -1.55, 1.3, -0.65], ["O", -1.24, -1.43, 1.26], ["O", -0.38, 1.41, 1.79], ["Zr", 0.51, -0.42, 2.5], ["Zr", 0.17, 2.61, -0.06], ["Zr", 0.15, -2.7, 0.0], ["O", 1.67, -1.67, -1.35], ["Zr", 2.7, -0.38, 0.04], ["Zr", -2.7, -0.4, -0.03], ["Zr", 0.51, -0.35, -2.79], ["O", 1.62, -1.99, 1.35], ["O", 2.28, 0.61, 1.86], ["O", -3.09, 0.63, 1.79], ["O", -0.49, 1.3, -3.4]], "-1, not settled": [["O", -1.16, 1.01, -1.27], ["O", 1.0, -1.22, -1.28], ["O", 1.69, 1.35, -0.66], ["O", 1.27, -1.42, 1.3], ["Zr", -0.12, 2.51, 0.06], ["O", 0.43, 1.49, 2.04], ["Zr", -0.45, -0.36, 2.54], ["Zr", -2.65, -0.38, 0.08], ["O", -1.63, -1.7, -1.32], ["Zr", -0.11, -2.71, 0.06], ["Zr", 2.72, -0.38, 0.02], ["Zr", -0.48, -0.35, -2.75], ["O", -1.57, -1.95, 1.4], ["O", -2.25, 0.61, 1.91], ["O", 0.55, 1.28, -3.38], ["O", 3.11, 0.63, 1.85]], "-2, not settled": [["O", 0.98, -1.15, -1.31], ["O", -1.14, 1.04, -1.28], ["O", 1.26, -1.43, 1.28], ["Zr", -0.03, 2.48, 0.03], ["O", 1.86, 1.58, -0.76], ["Zr", -0.42, -0.29, 2.51], ["Zr", -2.63, -0.35, 0.03], ["Zr", 2.64, -0.25, 0.0], ["Zr", -0.11, -2.66, 0.03], ["O", 0.39, 1.63, 2.14], ["O", -1.64, -1.68, -1.38], ["Zr", -0.46, -0.3, -2.78], ["O", -1.58, -1.92, 1.37], ["O", -2.22, 0.66, 1.87], ["O", 3.08, 0.69, 1.85], ["O", 0.56, 1.34, -3.41]], "-4, not settled": [["O", 1.47, -1.28, -0.89], ["O", -1.06, -1.7, -0.92], ["O", 2.14, 1.31, -0.24], ["Zr", 0.45, 2.44, 0.45], ["Zr", 0.16, -0.4, -2.5], ["Zr", -2.52, -0.21, 0.62], ["O", 1.75, -1.4, 1.66], ["O", -0.99, -1.98, 1.71], ["Zr", 0.45, -2.76, 0.4], ["Zr", 0.09, -0.41, 2.84], ["O", 0.96, 1.46, 2.39], ["Zr", 3.17, -0.39, 0.38], ["O", -2.56, 1.83, 0.97], ["O", -1.89, 0.29, 2.74], ["O", 1.06, 1.33, -2.92], ["O", -1.6, 0.6, -3.01]]}}}, "notes": {"on all the methods": ["Charges from +2 to −4 were calculated, in a supercell of 96 atoms whose images lie 10.6 Å apart. There, at one mean-value k-point, away from Γ, VASP relaxed 91 defect structures with PBEsol, and then, with r²SCAN, the best at each charge that the defect held. A relaxation stops, often at its first step in the second functional, once it is predicted to gain under 4 meV more in the first or 8 meV in the second (16 after its first step), and that gain is counted. One that runs out of steps may have up to 50 meV left. The size correction (after Kumagai and Oba) uses a static permittivity of 22 to 28 by axis. Of the structures in PBEsol, 60 began from random places, at charges of +2, +1, 0, −1 and −2, and two of these came to no usable end. Where PBEsol left other forms near the best there, the lowest few were relaxed in r²SCAN too. Last, four in PBEsol began from the best structure of a nearby charge. That stage found no clearly lower state that is counted. Since the first supercell's size can decide between close structures, two more of them, at a charge of +2, were relaxed in r²SCAN in a larger one too. No clearly lower state came of that. After all that, two more structures were supplied, since other runs of ours suggested a lower state or a further stable charge. At −3 and −4 there were two that we had reached by relaxations, at this charge or others, from a structure that our searches by DFT had found for another guest in this crystal. Each was relaxed in r²SCAN in the first supercell and, if it was sound there, in the larger one, which decides. At −3 and −4 it gave the only state that the defect holds by itself in r²SCAN. This study's search in PBEsol hadn't reached −3 and −4. Each form that we had reached so was also tried in PBEsol at any nearby charge where it seemed promising, and only the best were supplied.", "But for what was supplied, only its likeliest places and some random ones were calculated, so a lower one may have been missed.", "A guest that takes a host atom's site, and leaves that atom between the others, can count as this defect too, but the search often misses such forms. The values aren't compared with those of the two as separate defects, which may cost less.", "At a charge of −4 it has pushed one O so far that it may have taken that atom's site, and left that atom as the interstitial. The two may then cost less apart.", "Only the nearest neighbours are listed, so longer bonds may be left out.", "Every value leaves out spin–orbit coupling, which in r²SCAN hardly changes the host's gap.", "The host was relaxed with its symmetry kept. On a coarser k-mesh that both codes took, VASP's gap with the supercell's PAW files differs from our DFT code's in HSE06 by +0.004 eV (+0.1%), and in DD-RSH-CAM by +0.013 eV (+0.2%).", "DD-RSH-CAM's share of exact exchange comes from the electronic permittivity in r²SCAN, and wasn't made self-consistent. Fitted to the screening in the random-phase approximation on r²SCAN's bands, its inverse range is 1.49 Å⁻¹.", "The search can still miss a lower structure. In 91 settled defects of a random sample, twelve further random starting structures at each charge that they held lowered the least energy at some Fermi level by over 0.1 eV in 11, in r²SCAN's first supercell. The median of those falls was 0.4 eV (17% of the gap), and the largest 1.9 eV. Counting unstable charges too, 27 of 424 states fell by over 0.1 eV. This record's values include no such further random structures.", "To scale any error here, 0.1 eV is 1.8% of this crystal's gap in HSE06. The tests and other runs of ours that the methods' notes cite mostly used earlier builds of the programs."], "on r²SCAN": ["Aligned by the mean electrostatic potential, HSE06's valence-band top lies 0.73 eV below r²SCAN's, and its conduction-band bottom 0.38 eV above r²SCAN's, whose gap is 4.39 eV with the supercell's settings. Unless it is said below, a deep level stays put while those edges move, so its depth changes by that edge's shift.", "With r²SCAN, VASP also relaxed the states that are stable or nearly so in a larger supercell, of 192 atoms whose images lie 14.4 Å apart, and corrected them likewise. That changed their energies by +0.03 eV at +2, 0.00 eV at +1, −0.02 eV at 0, −0.03 eV at −1, −0.06 eV at −2, −0.15 eV at −3 and −0.14 eV at −4. The results include those changes, while the structures and the relaxation that follows a capture are the first cell's. Any other charge takes the change of the nearest one that was repeated. Counting from the valence-band top, the first cell alone gave (+2/0) at 4.14 eV; (0/−1) at 4.77 eV; (−1/−2) at 4.82 eV; (−2/−4) at 5.16 eV. Not all of that is settled.", "The level (+2/0) takes more than one electron at once (negative U), and there the charge +1 lies 0.24 eV higher.", "At a charge of +2, it has 5 O at 1.87 to 2.05 Å. At a charge of 0, it has 5 O at 1.97 to 2.31 Å. At a charge of −1, with one unpaired electron and 43% of the atoms' spin on one Zr, it has 4 O at 2.00 to 2.31 Å, and one O atom has moved 0.7 Å away from it. At a charge of −2, it has 3 O at 2.00 to 2.29 Å. At a charge of −4, it has 3 O at 2.14 to 2.52 Å and 3 Zr at 2.52 to 2.61 Å, and one O atom has moved 2.8 Å away from it.", "At a charge of 0 the defect can capture a hole from the valence-band top, which frees 3.88 eV. The atoms then move, by 3.2 amu^½ Å in mass-weighted distance, and give 1.14 eV to phonons, so the emission peaks at 2.74 eV. Of that relaxation, 0.31 eV is the correction for the cell's size, mostly for the ions' polarisation beyond it. The motion and its forces are only those within the cell. By the forces that set off that motion, the phonons' mean energy is 60 meV, and so the Huang–Rhys factor is 19. That makes the band 0.61 eV wide at half its height in the cold, and 0.68 eV at 300 K. The two states' parabolas cross 1.6 eV up, which is the classical barrier to capture without light. Any error in HSE06's gap passes into these energies. This capture is at the level (+1/0), 3.88 eV above the valence-band top and 1.62 eV below the conduction-band bottom. That isn't among the levels above, since the state at a charge of +1 misses being stable by 0.24 eV where it comes nearest. In that state, with one unpaired electron and 55% of the atoms' spin on two Zr and one Zn, it has 5 O at 1.91 to 2.11 Å. Stiff modes rule the phonons' mean energy, so the Huang–Rhys factor is a lower bound. The hole is taken from its band's edge, though by this method it first traps itself in this crystal, by 0.52 eV, which would lower the zero-phonon line by as much. In our tests of an earlier version of this method in GaN, emission peaks were 0.15 to 0.9 eV too low, or 4 to 26% of its gap.", "The study stops at a charge of −4, though the defect may have room for more electrons. So a level may be missing, and the formation energy too high where the Fermi level is high.", "At a charge of −1, but for the move of the conduction-band bottom to HSE06's, electrons are bound hardly more deeply than in the perfect crystal, if at all, and may lie on the host. So that charge isn't counted. Whether a charge more negative than 0 is stable isn't known, since that turns on an energy that this method can't give.", "These numbers aren't settled, and are only for information. With the Fermi level at the valence-band top, the formation energy came out at 10.03 eV at a charge of −1, 14.81 eV at −2, 20.15 eV at −3 and 25.05 eV at −4. Counted from the valence-band top, the runs put the level (0/−1) at 4.75 eV, the level (−1/−2) at 4.79 eV and the level (−2/−4) at 5.12 eV.", "With the Fermi level less than 1.48 eV above the valence-band top its energy is below zero, so it would form until it had pushed the Fermi level back.", "HSE06 often makes so wide a gap too narrow, by a few tenths of an eV or, in the widest, by over 2 eV, so levels may lie further from one edge or both than is given, and one just inside the true gap may be missed. The edges' error also passes into the formation energies of charged states, and of those with a shallow or localised carrier.", "The chemical potentials rest on energies at 0 K in r²SCAN, by our DFT code, of the elements, the host and any competing phases, each relaxed within its symmetry and searched for lower magnetic states in small cells. Those phases were picked from lists of known and predicted crystals by earlier calculations and learned potentials' estimates, so one may have been missed. Unmeasured cells that seem to be only the host with a little of the guest weren't counted."], "on HSE06": ["Our DFT code then relaxed the perfect cell and eight of the defect's structures in HSE06, on the same lattice. The perfect cell's atoms moved by up to 0.02 Å, which gained 0.05 eV, and the defect's structures were given the same moves beforehand. The valence-band top and the gap of 5.53 eV are HSE06's by our DFT code for the crystal's own cell, whose atoms were relaxed likewise, but on a k-mesh and with its symmetry kept. That widened the gap by 0.03 eV.", "The study in r²SCAN has these doubts. At a charge of −1, but for the move of the conduction-band bottom to HSE06's, electrons are bound hardly more deeply than in the perfect crystal, if at all, and may lie on the host. So that charge isn't counted. Whether a charge more negative than 0 is stable isn't known, since that turns on an energy that this method can't give. The hybrid started only from what was supplied, and from that study's structures and what those became in the other hybrid, so a level beside a charge of −1 isn't settled here either.", "At each structure's end our DFT code searched for a lower electronic state, with the net spin free. The atoms were held in that search, so it can miss a state that is lower only once they have moved. For the states that count it found none more than 0.03 eV lower.", "At a charge of +2 the defect was also relaxed from the structure and spin that it has in DD-RSH-CAM, which gave the state that counts, whose gain on relaxing is from there. Last, this hybrid relaxed the defect straight from each supplied structure. At −3 and −4 that gave the state that counts, whose gain on relaxing is from there.", "With r²SCAN, VASP also relaxed the states that are stable or nearly so in a larger supercell, of 192 atoms whose images lie 14.4 Å apart, and corrected them likewise. That changed their energies by +0.03 eV at +2, 0.00 eV at +1, −0.02 eV at 0, −0.03 eV at −1, −0.06 eV at −2, −0.15 eV at −3 and −0.14 eV at −4. HSE06 wasn't run in that cell, and its energies at those charges are given the same changes. Any other charge takes the change of the nearest one that was repeated.", "As the Fermi level rises through the gap, the defect's charge seems to go from +2 to 0, then −1, then −2, then −4. (+2/0) lies 4.30 eV above the valence-band top and 1.23 eV below the conduction-band bottom. It takes more than one electron at once (negative U), and there the charge +1 lies 0.31 eV higher. (0/−1) isn't settled, and came out 4.90 eV above the valence-band top and 0.63 eV below the conduction-band bottom. (−1/−2) isn't settled, and came out 4.95 eV above the valence-band top and 0.58 eV below the conduction-band bottom. (−2/−4) isn't settled, and came out 5.16 eV above the valence-band top and 0.36 eV below the conduction-band bottom. It takes more than one electron at once (negative U), and there the charge −3 lies 0.24 eV higher.", "Counting from the valence-band top, the study from r²SCAN's energies, in HSE06's gap of 5.50 eV on r²SCAN's structure, has (+2/0) at 4.12 eV; (0/−1) at 4.75 eV; (−1/−2) at 4.79 eV; (−2/−4) at 5.12 eV. Not all of that study's levels are settled.", "At a charge of +2, it has 6 O at 1.91 to 2.16 Å. At a charge of 0, it has 5 O at 1.96 to 2.30 Å. At a charge of −1, with one unpaired electron and 46% of the atoms' spin on one Zr, it has 4 O at 1.99 to 2.32 Å, and one O atom has moved 0.7 Å away from it. At a charge of −2, it has 3 O at 1.99 to 2.28 Å. At a charge of −4, it has 3 O at 2.12 to 2.51 Å and 2 Zr at 2.54 Å, and one O atom has moved 2.8 Å away from it.", "The defect's own relaxation in HSE06 gained 0.05 eV at +2, 0.02 eV at +1, 0.02 eV at 0, 0.03 eV at −1, 0.03 eV at −2, 0.04 eV at −3 and 0.04 eV at −4.", "The following capture's numbers are only for information, and aren't settled, since one of its two states isn't counted as stable. At a charge of 0 the defect can capture a hole from the valence-band top, which frees 3.98 eV. The atoms then move, by 3.1 amu^½ Å in mass-weighted distance, and give 1.18 eV to phonons, so the emission peaks at 2.80 eV. Of that relaxation, 0.31 eV is the correction for the cell's size, mostly for the ions' polarisation beyond it. The motion and its forces are only those within the cell. By the forces that set off that motion, the phonons' mean energy is 61 meV, and so the Huang–Rhys factor is 19. That makes the band 0.64 eV wide at half its height in the cold, and 0.70 eV at 300 K. The two states' parabolas cross 1.7 eV up, which is the classical barrier to capture without light. Any error in HSE06's gap passes into these energies. This capture is at the level (+1/0), 3.98 eV above the valence-band top and 1.55 eV below the conduction-band bottom. That isn't among the levels above, since the state at a charge of +1 misses being stable by 0.31 eV where it comes nearest. In that state, with one unpaired electron and 54% of the atoms' spin on two Zr and one Zn, it has 5 O at 1.90 to 2.09 Å.", "The study stops at a charge of −4, though the defect may have room for more electrons. So a level may be missing where the Fermi level is high.", "HSE06 often makes so wide a gap too narrow, by a few tenths of an eV or, in the widest, by over 2 eV, so levels may lie further from one edge or both than is given, and one just inside the true gap may be missed."], "on DD-RSH-CAM": ["Our DFT code then relaxed the perfect cell and eight of the defect's structures in DD-RSH-CAM, on the same lattice. The perfect cell's atoms moved by up to 0.06 Å, which gained 0.20 eV, and the defect's structures were given the same moves beforehand. The valence-band top and the gap of 6.48 eV are DD-RSH-CAM's by our DFT code for the crystal's own cell, whose atoms were relaxed likewise, but on a k-mesh and with its symmetry kept. That widened the gap by 0.08 eV. DD-RSH-CAM's share of exact exchange falls from 100% at short range to 20% at long range, which is the inverse of the crystal's electronic permittivity, and is half way between at 0.3 Å. Where a band edge is made of d levels whose shell isn't full, DD-RSH-CAM's gap can be far too wide: by 1 to 3 eV in the monoxides from MnO to NiO (Liu et al., 2020, J. Phys.: Condens. Matter 32, 015502). In our tests it is 0.7 eV too wide in TiO₂, whose shell is empty, and in LiCoO₂, whose cobalt has no moment, it is 6.5 eV where HSE06 gives 4.2.", "The study in r²SCAN has these doubts. At a charge of −1, but for the move of the conduction-band bottom to HSE06's, electrons are bound hardly more deeply than in the perfect crystal, if at all, and may lie on the host. So that charge isn't counted. Whether a charge more negative than 0 is stable isn't known, since that turns on an energy that this method can't give. The hybrid started only from what was supplied, and from that study's structures and what those became in the other hybrid, so a level beside a charge of −1 isn't settled here either.", "At each structure's end our DFT code searched for a lower electronic state, with the net spin free. The atoms were held in that search, so it can miss a state that is lower only once they have moved. For the states that count it found none more than 0.03 eV lower.", "At a charge of +2 the defect was also relaxed from the structure and spin that it has in HSE06, which gave no clearly lower state that it holds tightly. Last, this hybrid relaxed the defect straight from each supplied structure. At −3 and −4 that gave the state that counts, whose gain on relaxing is from there.", "With r²SCAN, VASP also relaxed the states that are stable or nearly so in a larger supercell, of 192 atoms whose images lie 14.4 Å apart, and corrected them likewise. That changed their energies by +0.03 eV at +2, 0.00 eV at +1, −0.02 eV at 0, −0.03 eV at −1, −0.06 eV at −2, −0.15 eV at −3 and −0.14 eV at −4. DD-RSH-CAM wasn't run in that cell, and its energies at those charges are given the same changes. Any other charge takes the change of the nearest one that was repeated.", "As the Fermi level rises through the gap, the defect's charge seems to go from +2 to 0, then −1, then −2, then −4. (+2/0) lies 5.11 eV above the valence-band top and 1.37 eV below the conduction-band bottom. It takes more than one electron at once (negative U), and there the charge +1 lies 0.39 eV higher. (0/−1) isn't settled, and came out 5.56 eV above the valence-band top and 0.92 eV below the conduction-band bottom. (−1/−2) isn't settled, and came out 5.75 eV above the valence-band top and 0.73 eV below the conduction-band bottom. (−2/−4) isn't settled, and came out 5.76 eV above the valence-band top and 0.72 eV below the conduction-band bottom. It takes more than one electron at once (negative U), and there the charge −3 lies 0.24 eV higher.", "Counting from the valence-band top, the study from r²SCAN's energies, in HSE06's gap of 5.5 eV, has (+2/0) at 4.12 eV; (0/−1) at 4.75 eV; (−1/−2) at 4.79 eV; (−2/−4) at 5.12 eV. That puts (+2/0) 1.38 eV, (0/−1) 0.74 eV, (−1/−2) 0.71 eV and (−2/−4) 0.38 eV below HSE06's conduction-band bottom. Not all of that study's levels are settled.", "At a charge of +2, it has 6 O at 1.91 to 2.12 Å. At a charge of 0, it has 5 O at 1.96 to 2.26 Å. At a charge of −1, with one unpaired electron and 52% of the atoms' spin on one Zr, it has 4 O at 2.00 to 2.33 Å. At a charge of −2, it has 3 O at 1.98 to 2.29 Å. At a charge of −4, it has 3 O at 2.10 to 2.50 Å and 1 Zr at 2.53 Å, and one O atom has moved 2.8 Å away from it.", "The defect's own relaxation in DD-RSH-CAM gained 0.25 eV at +2, 0.08 eV at +1, 0.10 eV at 0, 0.13 eV at −1, 0.11 eV at −2, 0.16 eV at −3 and 0.19 eV at −4.", "The following capture's numbers are only for information, and aren't settled, since one of its two states isn't counted as stable. At a charge of 0 the defect can capture a hole from the valence-band top, which frees 4.72 eV. The atoms then move, by 3.1 amu^½ Å in mass-weighted distance, and give 1.20 eV to phonons, so the emission peaks at 3.52 eV. Of that relaxation, 0.32 eV is the correction for the cell's size, mostly for the ions' polarisation beyond it. The motion and its forces are only those within the cell. By the forces that set off that motion, the phonons' mean energy is 62 meV, and so the Huang–Rhys factor is 19. That makes the band 0.64 eV wide at half its height in the cold, and 0.70 eV at 300 K. The two states' parabolas cross 2.6 eV up, which is the classical barrier to capture without light. Any error in DD-RSH-CAM's gap passes into these energies. This capture is at the level (+1/0), 4.72 eV above the valence-band top and 1.76 eV below the conduction-band bottom. That isn't among the levels above, since the state at a charge of +1 misses being stable by 0.39 eV where it comes nearest. In that state, with one unpaired electron and 54% of the atoms' spin on two Zr and one Zn, it has 5 O at 1.91 to 2.08 Å.", "The study stops at a charge of −4, though the defect may have room for more electrons. So a level may be missing where the Fermi level is high."]}, "run_times": ["HSE06 single point, with a search for lower states, in our DFT code (96 atoms): 15 s on one H200.", "HSE06 relaxation, with a search for lower states, in our DFT code (96 atoms): 14 s on one H200.", "HSE06 band edges of the host in our DFT code (12 atoms): 16 s on 16 vCPUs (AMD EPYC).", "HSE06 relaxation of the host's own cell in our DFT code (12 atoms): 37 s on 8 vCPUs (AMD EPYC).", "HSE06 band edges of the host in our DFT code (12 atoms): 73 s on 8 vCPUs (Intel Xeon).", "HSE06 relaxation, with a search for lower states, in our DFT code, 6 runs (97 atoms): 848 to 7,279 s each on 8 vCPUs (AMD EPYC, Intel Xeon).", "DD-RSH-CAM single point, with a search for lower states, in our DFT code (96 atoms): 26 s on one H200.", "DD-RSH-CAM relaxation, with a search for lower states, in our DFT code (96 atoms): 19 s on one H200.", "DD-RSH-CAM band edges of the host in our DFT code (12 atoms): 26 s on 16 vCPUs (AMD EPYC).", "DD-RSH-CAM relaxation of the host's own cell in our DFT code (12 atoms): 79 s on 8 vCPUs (AMD EPYC).", "DD-RSH-CAM band edges of the host in our DFT code (12 atoms): 36 s on 8 vCPUs (AMD EPYC).", "DD-RSH-CAM relaxation, with a search for lower states, in our DFT code, 6 runs (97 atoms): 1,255 to 7,877 s each on 8 vCPUs (AMD EPYC, Intel Xeon).", "HSE06 relaxation, with a search for lower states, in our DFT code, 2 runs (97 atoms): 22 to 31 s each on one H100.", "HSE06 single point, with a search for lower states, in our DFT code (97 atoms): 610 s on 8 vCPUs (AMD EPYC).", "DD-RSH-CAM relaxation, with a search for lower states, in our DFT code, 2 runs (97 atoms): 38 to 51 s each on one H100.", "DD-RSH-CAM single point, with a search for lower states, in our DFT code (97 atoms): 1,834 s on 8 vCPUs (Intel Xeon).", "HSE06 single point of a reference in our DFT code (2 atoms): 28 s on 8 vCPUs (AMD EPYC).", "r²SCAN single point, with a search for lower states, in our DFT code, 6 runs (96 to 97 atoms): 57 to 212 s each on 8 vCPUs (AMD EPYC, AMD EPYC 9755, Intel Xeon).", "r²SCAN single point of a reference in our DFT code (2 atoms): 6 s on 8 vCPUs (AMD EPYC).", "G₀W₀ of the host in our DFT code (12 atoms): 18 s on 16 vCPUs (AMD EPYC).", "G₀W₀ of a doped supercell in our DFT code, 3 runs (97 atoms): 176 to 199 s each on 16 vCPUs (Intel Xeon)."]}